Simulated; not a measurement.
{"formula": "Au3Sn2Ge2", "space_group": "C2/m", "property": "Mössbauer parameters", "of": {"nucleus": "197Au"}, "method": {"name": "r²SCAN", "program": "dft", "known_error": "Those of linear gold(I) were 11 to 38% too small, and those of square-planar gold(III) up to 1.9 mm/s off, most of all where the measured one is near zero."}, "notes": ["Spin–orbit coupling is left out, which can move the gradients at and beside Au and Sn. In our tests it moved some heavy elements' by next to nothing, and Bi's in Bi₂Se₃ by over half.", "The line was fitted to shifts from −1.47 to +2.45 mm/s, so one outside that range may be further off."], "values": {"sites": {"Au1": {"isomer_shift_mm_per_s": null, "quadrupole_splitting_mm_per_s": -4.08, "Vzz_1e21_V_per_m2": -38.5, "asymmetry": 0.02, "Vzz_axis": "towards a neighbouring Ge"}, "Au2": {"isomer_shift_mm_per_s": null, "quadrupole_splitting_mm_per_s": 0.82, "Vzz_1e21_V_per_m2": 7.44, "asymmetry": 0.48, "Vzz_axis": "at 88° to its shortest bond (to Ge)"}}}, "structure": {"cell": {"a": 12.19, "b": 3.947, "c": 7.566, "beta": 122.82}, "sites": [["Au", "2a", 0, 0, 0], ["Au", "4i", 0.1455, 0, 0.625], ["Sn", "4i", 0.4014, 0, 0.6684], ["Ge", "4i", 0.2278, 0, 0.084]], "relaxed_in": "r²SCAN", "starting_structure": "a calculated one from the Alexandria database"}, "ground_state": {"method": "r²SCAN", "program": "dft", "energy_above_hull_meV_per_atom": 111, "magnetic_order": "none"}, "notes_on_the_results": {"notes": ["The parameters are for atoms at rest. Velocities are for the γ ray of 77.3 keV. The splitting has the sign of eQVzz, for the ground level's tabulated quadrupole moment Q of +547 mb (Stone, IAEA, INDC(NDS)-0833, 2021). A site's number counts its element's sites in the structure's order.", "At Au1 the isomer shift comes out as +4.62 mm/s.", "At Au2 the isomer shift comes out as +3.68 mm/s.", "By Löwdin's projections in the DFT code, Au1's d orbitals hold 9.57 electrons, and dxy + dx²−y² − (dxz + dyz)/2 − dz² is +0.10, with z along the axis of Vzz; Au2's d orbitals hold 9.62 electrons, and dxy + dx²−y² − (dxz + dyz)/2 − dz² is −0.05, with z along the axis of Vzz. These counts move charge from anions to cations, so they compare only between sites with like neighbours, and to about 0.03 electron. A positive imbalance makes Vzz more positive, but uneven p orbitals, which aren't counted, often outweigh it.", "The isomer shift is against a source in Pt, from the density at the nucleus by a straight line that is fitted to the measured shifts of 12 sites. It misses those by nearly a fifth of their range, so the shift isn't given as a value."]}, "run_times": {"this_property": ["r²SCAN single point with electric field gradients (7 atoms, 2,673 k-points): 21 s on 16 vCPUs (AMD EPYC).", "r²SCAN single point with electric field gradients on a coarser k-mesh as a check (7 atoms, 1,344 k-points): 59 s on 4 vCPUs (Intel Xeon).", "r²SCAN single point (7 atoms, 640 k-points): 13 s on 16 vCPUs (AMD EPYC).", "Together these used 13 vCPU-minutes."]}}